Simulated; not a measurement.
{"formula": "TiTcFeSb", "space_group": "F-43m", "property": "refractive index and optical absorption", "method": {"name": "r²SCAN by independent particles, moved to HSE06's gap, without excitons, local fields, phonons or spin–orbit coupling", "program": "dft"}, "notes": ["The onsets share the error of HSE06's gap. In our tests on eight compounds of Cr, Fe, Co or Ni without moments, HSE06's gap was always wider than the measured one, by 0.5 to 2.3 eV, about as much as it lay above plain r²SCAN's.", "The remaining notes are on the crystal's structure and ground state.", "r²SCAN puts the magnetic metals Cr, Fe and Co too low in energy beside many of their compounds, so one that has been made can seem unstable, most of all where that element is among its competing phases."], "caution": "Some of these results are doubtful; see the notes after them.", "structure": {"cell": {"a": 6.152}, "sites": [["Ti", "4a", 0, 0, 0], ["Tc", "4c", 0.25, 0.25, 0.25], ["Fe", "4d", 0.75, 0.75, 0.75], ["Sb", "4b", 0.5, 0.5, 0.5]], "relaxed_in": "r²SCAN", "starting_structure": "a calculated one from the Open Quantum Materials Database"}, "values": {"refractive_index_at_long_wavelengths": 4.45, "electronic_permittivity": 19.8, "refractive_index_at_589_nm": 5.42, "abbe_number": null, "onset_of_direct_absorption_at_1_per_μm_eV": 1.78, "onset_above_band_gap_eV": 0.45, "onset_of_direct_absorption_at_10_per_μm_eV": 2.3, "direct_absorption_at_589_nm_per_μm": 7.3, "efficiency_of_an_ideal_solar_cell_0.5_μm_thick_by_direct_absorption_percent": 18.7}, "ground_state": {"method": "r²SCAN", "program": "dft", "energy_above_hull_meV_per_atom": 109, "magnetic_order": "none"}, "notes_on_the_results": {"notes": ["The shift to HSE06's gap, of 1.14 eV, is probably set by d or f levels. It would then be false for the other transitions, and this spectrum far from the real one.", "Every transition is moved up by 1.14 eV, which makes the least direct gap 1.78 eV, as in HSE06. The band gap in HSE06 is 1.33 eV, and without phonons nothing is absorbed between the two.", "The transition across r²SCAN's least direct gap, at Γ, is weak: its Kane energy 2|p|²/m is 0.95 eV, as a mean over polarisations. Several states lie at each end, and the Kane energy is summed over those at one end. The first transition at that point whose mean Kane energy is 1 eV or more lies 1.49 eV higher.", "Up to 9 eV, the mean ε₂, smoothed by 0.1 eV, has peaks of 51 at 3.5 eV and 9.0 at 8.1 eV.", "Light of 589 nm lies above the direct gap, so the index there is the real part of a complex one, which we haven't tested and which can change fast with the wavelength. The index rises by 0.5040 from 656 to 486 nm, for an Abbe number of 8.8, which doesn't count, since the crystal absorbs at or near those wavelengths.", "Sunlight (AM1.5G) offers 35.3 mA/cm² above the band gap of 1.33 eV, of which a film 500 nm thick on a mirror, with no reflection at its front, absorbs 20.0 by direct transitions. With only the radiative loss of a perfect absorber with that gap, a film's efficiency would be 18.7%. With so indirect a gap a real film also absorbs with a phonon's help, as silicon does, and could be far more efficient. That is as uncertain as the absorption near the edge.", "The shift exceeds the gap that it corrects, so the strength of the absorption near the edge is uncertain. If p, d or f levels of Sb form a band edge, spin–orbit coupling mixes them, which can brighten a weak or forbidden transition, though not one that parity forbids.", "The remaining notes are on the crystal's structure and ground state.", "In r²SCAN, a gap as narrow as this crystal's is often half the real one, or less."], "on_the_method": {"known_error": "In our test on pyrite, in which so large a shift was set by d levels, this method put the edge of absorption over 1 eV too high."}}, "run_times": {"this_property": ["HSE06 single point with band energies (4 atoms, 6×6×6 k-mesh, bands at 1 k-point): 12 s on 16 vCPUs (Intel Xeon).", "r²SCAN single point with independent-particle optics (4 atoms, 8×8×8 k-mesh, 58 bands, k·p interpolation between the k-points): 23 s on 4 vCPUs (Intel Xeon).", "r²SCAN single point with independent-particle optics (4 atoms, 8×8×8 k-mesh, 1 k-point for the optics, 22 empty bands): 10 s on 4 vCPUs (Intel Xeon).", "Together these used 5.4 vCPU-minutes."]}}